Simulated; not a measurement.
{"formula": "PdIrTe3", "space_group": "Cmc2_1", "property": "Mössbauer parameters", "of": {"nucleus": "193Ir"}, "method": {"name": "r²SCAN", "program": "dft", "known_error": "These runs use's own PAW data, which differ from the ground state's."}, "notes": ["Spin–orbit coupling is left out, which can move the gradients at and beside Ir and Te. In our tests it moved some heavy elements' by next to nothing, and Bi's in Bi₂Se₃ by over half.", "Where the asymmetry is near 1, the signs and Vzz's axis say little."], "values": {"sites": {"Ir": {"isomer_shift_mm_per_s": -0.83, "quadrupole_splitting_mm_per_s": -0.97, "Vzz_1e21_V_per_m2": -5.66, "asymmetry": 0.84, "Vzz_axis": "along a"}}}, "structure": {"cell": {"a": 4.052, "b": 21.007, "c": 5.511}, "sites": [["Pd", "4a", 0, 0.0184, 0], ["Ir", "4a", 0, 0.3249, 0.0086], ["Te", "4a", 0, 0.1294, 0.2441], ["Te", "4a", 0, 0.2119, 0.7956], ["Te", "4a", 0, 0.444, 0.1996]], "relaxed_in": "r²SCAN", "starting_structure": "a calculated one from the Alexandria database"}, "ground_state": {"method": "r²SCAN", "program": "dft", "energy_above_hull_meV_per_atom": 42, "magnetic_order": "none"}, "notes_on_the_results": {"notes": ["The parameters are for atoms at rest. Velocities are for the γ ray of 73 keV. The splitting has the sign of eQVzz, for the ground level's tabulated quadrupole moment Q of +751 mb (Stone, IAEA, INDC(NDS)-0833, 2021).", "By Löwdin's projections in the DFT code, Ir's d orbitals hold 8.15 electrons, and dxy + dx²−y² − (dxz + dyz)/2 − dz² is +0.02, with z along the axis of Vzz. These counts move charge from anions to cations, so they compare only between sites with like neighbours, and to about 0.03 electron. A positive imbalance makes Vzz more positive, but uneven p orbitals, which aren't counted, often outweigh it.", "The isomer shift is against Ir metal, from the density at the nucleus by a straight line that is fitted to the measured shifts of 7 sites. So few sites make the known error itself unsure, and five of them are complex ions, which we calculated in salts of our own choice."]}, "run_times": {"this_property": ["r²SCAN single point with electric field gradients (10 atoms, 1,600 k-points): 4.7 min on 4 vCPUs (Intel Xeon).", "r²SCAN single point with electric field gradients on a coarser k-mesh as a check (10 atoms, 960 k-points): 2.0 min on 4 vCPUs (Intel Xeon).", "r²SCAN single point (10 atoms, 384 k-points): 67 s on 4 vCPUs (AMD EPYC).", "Together these used 31 vCPU-minutes."]}}